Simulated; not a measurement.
{"material": "amorphous SiO₂/largely crystalline HfO₂ with an oxide layer of 50% Dy and 50% W", "family": "dipole layers between amorphous silica and largely crystalline hafnia", "design": {"dopant": "Dy", "codopant": "W", "share": 50}, "added_cations_1e14_per_cm2": {"Dy": 3.63, "W": 3.63}, "method": "Learned potentials made this structure. NEP89 quenched the two films, and PET-MAD relaxed them, and then, with every mass set to 25 u, melted the middle of the stack at 5000 K, held it at 3200 K for 4.5 ps, cooled it to 1400 K in 9 ps and then to 100 K, and relaxed it. r²SCAN in our DFT code at 500 eV (PAW, Γ point, dipole correction) then relaxed it for up to 12 steps, towards 0.12 eV/Å. Atoms tagged 0 stayed where the potentials put them, and those tagged 2 moved as one body. The undoped stacks' and crystalline oxides' values were calculated beforehand in our DFT code, with the same PAW files. A threshold shift is the vacuum step of a blank, which is the same stack with a layer of HfO₂, less this stack's. The learned potential is poor for open 4f shells, so it melted Y in place of Dy, and only the DFT relaxation tells the two apart. There Dy is trivalent, with its 4f electrons held in the core, so their levels are left out of the gap.", "check_against_measurements": "This method missed its check: for six elements, differences between mean shifts were 0.32 V off, where 0.25 was allowed and predicting no change gives 0.44. That supports a large change's direction, and not its size. The other quantities are unchecked. Measured with Dy alone, in other stacks: about −0.25 V from a 1 nm cap, of which an unknown share reached the interface (Van Elshocht et al., Journal of Vacuum Science and Technology B 27, 209, 2009). No measured shift was compared for W.", "limits": "There is no silicon channel, gate metal or fixed charge, and the layer was put at the interface by hand. The potentials have no explicit long-range electrostatics. PET-MAD's energies favour large dipoles more than r²SCAN's do, so it probably exaggerates differences between layers. The slab's free faces can set its gap. The melt's height is fixed by an assumed volume for each oxide, which the added thickness mostly repeats.", "note": "This is one small glass. Its step scatters from glass to glass by 0.6 to 1.2 V, depending on the layer, so only the mean of many is a prediction. A state's shares are as our DFT code divides it among the atoms, and another division would give other shares.", "caution": "Some of these results are doubtful; see the notes after them.", "zero_of_the_shifts": "The blank only adds HfO₂ to HfO₂, which should shift nothing, yet its vacuum step lies 0.26 ± 0.05 V from that of the stack with no layer, for an unknown cause. So the zero of these shifts is unsure by about that much, and those from the blank were mostly more negative than the measured ones.", "threshold_shift_of_all_cells_V": {"mean": -0.297, "standard_error": 0.073, "cells": 128, "mean_from_the_stack_with_no_layer": -0.032}, "r2SCAN": {"vacuum_step_hafnia_less_silica_eV": -0.058, "slab_gap_eV": 2.34, "highest_filled_state_shares": {"O": 0.95, "Si": 0.0, "Hf": 0.04, "W": 0.0, "Dy": 0.0}, "lowest_empty_state_shares": {"O": 0.38, "Si": 0.0, "Hf": 0.03, "W": 0.58, "Dy": 0.01}, "threshold_shift_V": -0.396, "largest_force_left_eV_per_angstrom": 0.093, "dopants": {"Dy": {"effective_coordination_number": 5.47, "oxygen_bond_angstrom": 2.271, "share_of_its_oxygens_on_Si": 0.05, "share_of_its_oxygens_on_Hf": 0.86}, "W": {"effective_coordination_number": 4.78, "oxygen_bond_angstrom": 1.853, "share_of_its_oxygens_on_Si": 0.2, "share_of_its_oxygens_on_Hf": 0.55}}, "Si_O_Si_bridges": 44, "oxygens_on_one_Si": 8, "O_O_bonds": 0}, "structure_from_the_learned_potentials": {"cell_angstrom": [10.5, 10.5, 30.0], "elements": "O O Si Si Si O O O Si O O Si O O Si O Si O Si Si O O O O O Si O Si O O O O Si O Si Si O O Si O O O O Si O O O O O O Si O O Si O O O O O O Si O Si O Si Si O O O Si Si O O O O O O O Hf O O Hf O Hf O Hf Hf O Hf O Hf Hf O O Hf O O O Hf O O O O O O Hf O O Hf O O Hf O O Hf O Hf O Hf O Hf Hf Hf O Hf O Hf O O O Hf O O O O O O O O O Hf O O Hf O O W O O O W O Dy O O O Dy O O O Dy O W O O O W O Dy O", "tags": "11100011100110011011101000011110000000100010011110101111001111101011100022111121112122111221121122212221122111211111211112212211121212112211111211111111111111111111111111", "positions_angstrom": [[4.371, 9.264, 10.639], [1.769, 2.75, 10.098], [0.835, 6.057, 11.095], [5.177, 0.056, 6.847], [10.236, 8.836, 7.233], [8.065, 0.122, 8.546], [3.396, 3.685, 12.124], [2.769, 7.008, 14.679], [6.141, 0.766, 12.514], [1.141, 4.42, 7.626], [4.697, 5.555, 5.666], [1.926, 3.333, 11.613], [7.419, 0.386, 13.392], [2.021, 5.082, 5.262], [1.091, 3.98, 6.06], [1.354, 0.36, 10.688], [4.223, 9.018, 12.258], [6.965, 6.523, 6.81], [8.995, 9.922, 9.639], [4.86, 4.821, 9.473], [1.142, 6.222, 9.509], [5.476, 10.496, 8.41], [8.119, 6.716, 9.228], [4.266, 1.364, 6.448], [8.49, 2.088, 6.817], [3.159, 6.142, 5.792], [2.283, 10.496, 5.476], [5.007, 0.105, 9.946], [0.814, 4.518, 11.654], [9.444, 2.32, 12.526], [5.218, 6.192, 10.279], [9.384, 10.019, 6.437], [2.674, 8.983, 5.99], [4.204, 9.258, 6.567], [2.622, 1.268, 6.46], [8.585, 3.684, 6.473], [8.774, 4.814, 7.654], [2.877, 6.382, 7.379], [2.244, 1.258, 9.643], [6.706, 0.15, 6.241], [2.934, 7.616, 5.108], [1.292, 8.655, 6.822], [2.06, 6.688, 11.934], [8.154, 0.487, 6.968], [1.854, 2.555, 5.882], [8.36, 8.835, 10.645], [3.256, 4.744, 9.289], [4.918, 10.286, 13.004], [5.372, 3.606, 10.429], [9.471, 7.399, 7.04], [5.014, 3.6, 12.026], [7.084, 4.106, 5.883], [7.337, 6.714, 11.765], [10.02, 7.154, 14.988], [6.249, 0.572, 10.892], [4.988, 7.609, 12.547], [10.009, 3.853, 5.627], [5.543, 4.683, 8.03], [2.722, 8.915, 12.868], [9.873, 6.704, 11.268], [8.446, 7.219, 10.721], [5.568, 5.004, 12.636], [2.036, 7.505, 13.347], [2.164, 1.002, 8.02], [5.754, 6.396, 11.809], [2.068, 5.464, 8.443], [0.444, 7.464, 13.701], [3.811, 1.193, 10.028], [5.654, 2.318, 12.775], [8.352, 6.4, 7.672], [6.032, 5.204, 6.556], [10.206, 9.215, 8.813], [9.383, 3.423, 23.247], [1.877, 10.284, 22.628], [1.938, 1.848, 20.994], [7.712, 4.209, 20.998], [9.425, 3.877, 16.555], [2.781, 7.118, 18.829], [3.319, 8.684, 23.077], [7.897, 1.351, 18.117], [7.14, 6.731, 16.513], [7.03, 10.236, 19.262], [9.961, 8.768, 24.892], [5.904, 3.834, 22.11], [1.908, 1.689, 24.553], [3.088, 1.648, 22.89], [1.9, 0.491, 17.206], [5.039, 5.832, 22.02], [8.664, 10.292, 14.888], [4.137, 3.466, 23.043], [8.694, 1.505, 23.043], [0.595, 0.189, 20.898], [10.084, 5.209, 21.346], [6.818, 4.84, 23.788], [5.916, 0.231, 22.078], [5.426, 2.248, 18.113], [9.774, 7.118, 23.006], [7.22, 7.831, 24.818], [5.945, 6.704, 23.867], [4.544, 1.606, 21.398], [9.888, 10.259, 22.752], [1.512, 3.64, 22.754], [1.988, 8.736, 24.707], [9.858, 1.776, 21.336], [1.988, 8.962, 17.409], [0.634, 7.01, 24.467], [1.731, 6.899, 22.768], [2.35, 2.588, 17.835], [6.243, 7.6, 20.832], [5.281, 9.654, 20.357], [1.9, 5.115, 24.776], [6.914, 2.951, 19.284], [7.037, 1.319, 20.51], [3.116, 8.299, 21.031], [9.683, 1.84, 17.422], [2.187, 4.914, 20.739], [8.727, 5.327, 23.008], [8.962, 8.328, 15.1], [0.567, 3.452, 20.879], [10.19, 10.401, 16.548], [1.554, 6.858, 20.42], [3.031, 5.26, 23.068], [0.519, 3.472, 24.448], [5.331, 3.776, 20.154], [8.39, 8.627, 23.413], [9.903, 1.507, 24.735], [2.502, 7.104, 16.655], [9.953, 3.437, 19.143], [7.445, 6.946, 22.428], [7.387, 10.421, 23.411], [3.759, 8.944, 19.126], [9.924, 5.298, 24.788], [7.562, 9.233, 21.02], [5.404, 8.475, 22.63], [1.532, 4.261, 14.763], [0.517, 8.785, 20.246], [3.949, 6.851, 24.128], [4.315, 0.108, 23.315], [7.946, 8.887, 18.036], [5.476, 9.988, 17.864], [8.992, 5.374, 19.623], [6.781, 2.194, 22.892], [0.21, 0.617, 18.865], [0.695, 10.357, 24.341], [3.436, 0.452, 16.075], [7.599, 4.612, 18.112], [7.959, 4.996, 16.295], [8.796, 1.708, 15.475], [9.155, 5.713, 14.889], [5.591, 7.708, 18.81], [6.231, 8.318, 17.017], [6.745, 9.628, 15.772], [10.138, 3.258, 14.453], [4.566, 7.859, 16.512], [0.944, 2.14, 15.994], [3.997, 3.032, 15.523], [3.708, 2.407, 19.557], [6.872, 4.002, 15.449], [0.037, 6.525, 19.034], [7.75, 6.789, 19.862], [5.355, 1.172, 16.244], [1.412, 2.162, 12.65], [0.011, 0.988, 12.018], [9.36, 0.652, 10.614], [2.726, 5.109, 17.013], [10.219, 10.353, 13.334], [2.448, 3.538, 16.158], [0.431, 7.103, 16.344], [10.219, 8.657, 18.1], [2.974, 0.269, 19.0]]}, "structure_after_r2SCAN": {"cell_angstrom": [10.5, 10.5, 30.0], "elements": "O O Si Si Si O O O Si O O Si O O Si O Si O Si Si O O O O O Si O Si O O O O Si O Si Si O O Si O O O O Si O O O O O O Si O O Si O O O O O O Si O Si O Si Si O O O Si Si O O O O O O O Hf O O Hf O Hf O Hf Hf O Hf O Hf Hf O O Hf O O O Hf O O O O O O Hf O O Hf O O Hf O O Hf O Hf O Hf O Hf Hf Hf O Hf O Hf O O O Hf O O O O O O O O O Hf O O Hf O O W O O O W O Dy O O O Dy O O O Dy O W O O O W O Dy O", "tags": "11100011100110011011101000011110000000100010011110101111001111101011100022111121112122111221121122212221122111211111211112212211121212112211111211111111111111111111111111", "positions_angstrom": [[4.482, 9.387, 10.613], [1.773, 2.839, 10.071], [0.857, 6.194, 11.049], [5.177, 0.056, 6.847], [10.236, 8.836, 7.233], [8.065, 0.122, 8.546], [3.43, 3.822, 12.079], [2.77, 7.308, 14.536], [6.238, 0.939, 12.44], [1.141, 4.42, 7.626], [4.697, 5.555, 5.666], [1.97, 3.461, 11.573], [7.601, 0.682, 13.19], [2.021, 5.082, 5.262], [1.091, 3.98, 6.06], [1.4, 0.464, 10.684], [4.338, 9.163, 12.224], [6.965, 6.523, 6.81], [9.013, 9.952, 9.639], [4.877, 4.874, 9.479], [1.134, 6.276, 9.456], [5.476, 10.496, 8.41], [8.12, 6.731, 9.222], [4.266, 1.364, 6.448], [8.49, 2.088, 6.817], [3.159, 6.142, 5.792], [2.283, 10.496, 5.476], [5.048, 0.242, 9.926], [0.884, 4.668, 11.624], [9.508, 2.6, 12.287], [5.23, 6.261, 10.26], [9.384, 10.019, 6.437], [2.674, 8.983, 5.99], [4.204, 9.258, 6.567], [2.622, 1.268, 6.46], [8.585, 3.684, 6.473], [8.774, 4.814, 7.654], [2.877, 6.382, 7.379], [2.27, 1.341, 9.629], [6.706, 0.15, 6.241], [2.934, 7.616, 5.108], [1.292, 8.655, 6.822], [2.048, 6.918, 11.843], [8.154, 0.487, 6.968], [1.854, 2.555, 5.882], [8.34, 8.881, 10.63], [3.268, 4.786, 9.304], [5.106, 10.383, 12.962], [5.416, 3.687, 10.449], [9.471, 7.399, 7.04], [5.04, 3.716, 12.04], [7.084, 4.106, 5.883], [7.35, 6.766, 11.756], [10.06, 7.634, 14.831], [6.285, 0.798, 10.815], [5.015, 7.717, 12.515], [10.009, 3.853, 5.627], [5.543, 4.683, 8.03], [2.807, 9.173, 12.733], [9.874, 6.771, 11.247], [8.444, 7.27, 10.704], [5.577, 5.119, 12.64], [2.05, 7.81, 13.211], [2.164, 1.002, 8.02], [5.762, 6.489, 11.794], [2.068, 5.464, 8.443], [0.465, 7.934, 13.532], [3.843, 1.318, 9.977], [5.653, 2.438, 12.816], [8.352, 6.4, 7.672], [6.032, 5.204, 6.556], [10.206, 9.215, 8.813], [9.412, 4.0, 22.992], [1.906, 10.861, 22.373], [1.976, 2.426, 20.738], [7.741, 4.746, 20.726], [9.457, 4.406, 16.296], [2.842, 7.628, 18.62], [3.348, 9.261, 22.822], [7.934, 1.909, 17.881], [7.151, 7.241, 16.281], [7.015, 10.801, 18.999], [9.99, 9.344, 24.637], [5.931, 4.388, 21.852], [1.936, 2.266, 24.298], [3.117, 2.224, 22.635], [1.907, 0.997, 16.954], [5.091, 6.419, 21.746], [8.69, 10.744, 14.839], [4.166, 4.043, 22.788], [8.723, 2.082, 22.788], [0.636, 0.764, 20.658], [10.105, 5.773, 21.087], [6.847, 5.417, 23.533], [5.943, 0.807, 21.825], [5.442, 2.756, 17.865], [9.803, 7.694, 22.751], [7.249, 8.407, 24.563], [5.974, 7.281, 23.612], [4.578, 2.204, 21.156], [9.917, 10.836, 22.497], [1.541, 4.216, 22.499], [2.017, 9.312, 24.452], [9.902, 2.353, 21.087], [2.027, 9.473, 17.24], [0.663, 7.587, 24.212], [1.76, 7.476, 22.513], [2.346, 3.092, 17.579], [6.244, 8.139, 20.595], [5.277, 10.232, 20.104], [1.929, 5.692, 24.521], [6.927, 3.505, 19.027], [7.04, 1.886, 20.251], [3.136, 8.868, 20.786], [9.724, 2.423, 17.242], [2.221, 5.484, 20.497], [8.756, 5.904, 22.753], [9.006, 8.796, 15.028], [0.603, 4.02, 20.637], [10.262, 10.914, 16.362], [1.578, 7.417, 20.193], [3.06, 5.837, 22.813], [0.548, 4.049, 24.193], [5.355, 4.342, 19.885], [8.419, 9.204, 23.158], [9.932, 2.084, 24.48], [2.534, 7.594, 16.497], [9.985, 3.984, 18.879], [7.475, 7.538, 22.177], [7.416, 10.997, 23.156], [3.759, 9.517, 18.889], [9.953, 5.875, 24.533], [7.562, 9.805, 20.735], [5.433, 9.052, 22.375], [1.52, 4.738, 14.526], [0.554, 9.35, 20.01], [3.978, 7.428, 23.873], [4.344, 0.685, 23.06], [7.951, 9.462, 17.774], [5.462, 10.514, 17.607], [9.01, 5.931, 19.371], [6.808, 2.764, 22.643], [0.235, 1.18, 18.647], [0.724, 10.934, 24.086], [3.425, 0.933, 15.803], [7.636, 5.154, 17.859], [7.982, 5.504, 16.041], [8.833, 2.202, 15.278], [9.163, 6.238, 14.655], [5.624, 8.263, 18.56], [6.231, 8.82, 16.786], [6.727, 10.151, 15.543], [10.15, 3.669, 14.205], [4.575, 8.365, 16.253], [0.948, 2.652, 15.759], [4.005, 3.546, 15.273], [3.727, 2.982, 19.3], [6.9, 4.49, 15.21], [0.065, 7.085, 18.809], [7.773, 7.336, 19.632], [5.33, 1.694, 15.98], [1.458, 2.322, 12.625], [0.033, 1.197, 11.943], [9.406, 0.687, 10.574], [2.742, 5.594, 16.81], [10.278, 10.662, 13.332], [2.456, 4.047, 15.92], [0.479, 7.584, 16.176], [10.224, 9.192, 17.91], [2.984, 0.834, 18.766]]}, "notes_on_the_results": {"known_limit": "Where our DFT code holds a lanthanide's 4f shell in the core, it uses pslibrary's PAW files with an added f projector. That projector was set by agreement with VASP, so a repeat in VASP isn't wholly independent. "}, "run_times": ["melt and quench of 2 cells with the learned potential PET-MAD, 64 runs (170 atoms): 2,054 to 5,430 s each on 4 vCPUs (AMD EPYC, Intel Xeon).", "r²SCAN relaxation in our DFT code, 128 runs (170 atoms): 115 to 960 s each on 16 vCPUs (AMD EPYC, Intel Xeon).", "HSE06 single point in our DFT code, 4 runs (170 atoms): 704 to 1,156 s each on 16 vCPUs (AMD EPYC, Intel Xeon)."]}